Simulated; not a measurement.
{"formula": "VCrIr2", "space_group": "P4/mmm", "property": "orbital make-up of the electronic states", "method": {"name": "r²SCAN, with Löwdin's projections of the states", "program": "our DFT code", "known_error": "In our tests on 61 crystals, our DFT code and VASP agreed within 0.05 eV on a centre and 1 point on a share nine times in ten, but another choice of orbitals often changes a share by 10 to 60% of itself, and typically moves a centre by 0.1 eV, or by 0.3 for an early metal's d and 0.7 for a metal's p."}, "notes": ["Our DFT code projects the states on free atoms' orbitals, made orthogonal by Löwdin's method, and our own script averages over energy, so counts and shares are approximate.", "A shell's centre is the mean energy of the middle 80% of its filled states, over all its element's atoms, and its marks are the means around their 10% and 90% points. Its count includes its share of the bonds, so a formally empty shell has one too.", "Energies are from the Fermi level, and states are counted down to −12 eV, or −17 for V 3d and Cr 3d. A shell may have gaps between its marks, so its centre is a mean and needn't be a level. Weight in a distant band can pull a mark far out, and the centre too.", "Densities of states are of both spins, and are converged to about 5%, except beside narrow peaks and in dips. Those at the Fermi level are averaged over about 0.1 eV, so beside a steep edge they take in its tail.", "The rest of the states lies in shells that aren't named, such as most elements' outer s, or in no orbital, as between the atoms. Most metals' empty p shells aren't projected on, so their neighbours' counts and shares take in part of that weight.", "These states are calculated without spin–orbit coupling, which would split Ir 5d.", "The remaining notes are on the crystal's structure and ground state.", "r²SCAN puts the magnetic metals Cr, Fe and Co too low in energy beside many of their compounds, so one that has been made can seem unstable, most of all where that element is among its competing phases.", "r²SCAN can give a metal moments that are too large, or that the real one lacks, and can choose the wrong order."], "structure": {"cell": {"a": 3.884, "c": 3.609}, "sites": [["V", "1a", 0, 0, 0], ["Cr", "1c", 0.5, 0.5, 0], ["Ir", "2e", 0, 0.5, 0.5]], "relaxed_in": "r²SCAN", "starting_structure": "a calculated one from the Alexandria database"}, "values": {"filled_shells": {"V 3d": {"electrons_per_atom": 3.8, "centre_eV": -2.43, "lower_mark_eV": -5.3, "upper_mark_eV": -0.4}, "Cr 3d": {"electrons_per_atom": 5.0, "centre_eV": -2.33, "lower_mark_eV": -5.2, "upper_mark_eV": -0.6}, "Ir 5d": {"electrons_per_atom": 7.9, "centre_eV": -3.58, "lower_mark_eV": -5.7, "upper_mark_eV": -1.2}}, "states_at_the_fermi_level_per_eV_per_atom": 0.62, "mean_states_per_eV_per_atom_in_ranges_from_the_fermi_level": {"−1.5 to 0 eV": 1.02, "−0.3 to 0 eV": 0.69, "0 to 0.3 eV": 0.71, "0 to 1.5 eV": 1.06}, "shares_at_the_fermi_level_percent": {"V 3d": 41, "Cr 3d": 25, "Ir 5d": 25, "the rest": 9}, "states_at_the_fermi_level_per_eV_per_atom_of_its_element": {"V 3d": 1.02, "Cr 3d": 0.62, "Ir 5d": 0.3}}, "ground_state": {"method": "r²SCAN", "program": "our DFT code", "energy_above_hull_meV_per_atom": 18, "magnetic_order": "antiferromagnetic"}, "notes_on_the_results": {"notes": ["Within 1.5 eV of the Fermi level the density of states, per eV and atom and averaged over about 0.1 eV, is highest (1.48) at +0.95 eV. Within 1.5 eV of the Fermi level it is lowest (0.60) at +0.05 eV."]}, "run_times": {"this_property": ["Our DFT code, r²SCAN single point with density of states (8 atoms, 9×9×9 k-mesh, 17×17×17 k-mesh for the density of states, spin-polarised): 28 s on 16 vCPUs (AMD EPYC)."]}}